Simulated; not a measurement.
{"formula": "In4AsP3", "space_group": "P-43m", "property": "a dopant's or impurity's charge states, levels and formation energy", "of": {"defect": "interstitial Li"}, "series": ["Guests between the atoms in In4AsP3 (P-43m)", "Li between the atoms in different crystals"], "results": {"r²SCAN+rVV10": {"method": {"name": "r²SCAN+rVV10 supercell at one k-point, searched from several starting structures in PBEsol, corrected for its size, and set against HSE06's band edges, with the energies of the states that are stable or nearly so from a larger supercell of 96 atoms at four k-points", "program": "VASP 6.6.1 for the supercells and the alignment of the band edges, and our DFT code for the host's permittivities, gap in HSE06 and competing phases, with our own scripts for the search, the relaxations and the size correction", "known_error": "As it's run here, against 10 measured levels of interstitials (all in Si or Ge), this method was 0.08 eV off on average, or 7% of the gap (18% at worst), where guessing mid-gap is 27% off. Any that it didn't find in the gap (2) count as at its edge. That passed our mark. The tests of the method as it's run here weren't blind: the calculation, and our rules for which values count, were refined after results on those cases had been seen, though nothing was fitted to them. Formation energies were checked only for 8 interstitial 3d metals in Si, and were 0.43 eV (16%) from measured ones on average, and mostly too low.", "formation_energies": "They are VASP's, all lowered by 0.01 eV, which is our DFT code's difference from it on single points at a charge of +1, each with its own elements. That is because VASP's PAW files here are lighter."}, "values": {"host_band_gap_in_HSE06_eV": 1.15, "stable_charges": [1, 0], "transition_levels": [{"charges": "+1/0", "rests_on": "a hydrogen-like model with r²SCAN's band mass", "above_valence_band_eV": 1.14, "below_conduction_band_eV": 0.01, "kind": "shallow donor"}], "formation_energy_with_fermi_level_at_valence_band_top_eV": {"+1": -0.64, "0": 0.5}, "formation_energy_with_fermi_level_in_mid_gap_eV": -0.07, "growth_for_these_energies": {"favours_the_defect": "most", "chemical_potentials_from_elements_at_0_K_eV": {"Li": -0.93}, "in_equilibrium_with": ["elemental In", "solid InP from the Materials Project", "solid Li₃InP₂ from our own calculations"]}}, "bader_charges": {"method": "Bader's partition of r²SCAN+rVV10's density in our DFT code, on VASP's structures and spins, in units of e. They are usually much smaller than formal charges.", "by_the_cell's_charge": {"+1": {"guest": 0.87, "nearest_neighbours": [{"element": "In", "count": 6, "mean_charge": 0.91, "in_the_perfect_crystal": 0.93}, {"element": "As", "count": 1, "mean_charge": -0.99, "in_the_perfect_crystal": -0.86}, {"element": "P", "count": 3, "mean_charge": -1.08, "in_the_perfect_crystal": -0.96}]}}}, "second_code": {"method": "Our DFT code repeated the stable states in r²SCAN+rVV10 as single points on VASP's structures and spins, with its own PAW files and its own energies of the elements. It then searched each for a lower electronic state, with the spin free and the atoms held. The structures, the band edges, any change in a larger supercell and any hydrogen-like estimate are taken from the first calculation, so those aren't checked.", "formation_energy_from_the_elements_in_mid_gap": {"VASP_eV": -0.99, "dft_eV": -1.0, "difference_as_percent": -1.0}, "search_by_charge": {"+1": "It found no state more than 0.05 eV lower."}}}, "HSE06": {"method": {"name": "HSE06 supercell at one k-point, with the atoms relaxed from where r²SCAN+rVV10 left them after a search in PBEsol, and corrected for its size, with r²SCAN+rVV10's changes of energy in a larger supercell of 96 atoms at four k-points", "program": "Our DFT code, after the semilocal runs in VASP 6.6.1, with our own scripts for the search, the relaxations and the size correction", "known_error": "As it's run here, against 9 measured levels of interstitials (all in Si or Ge), this method was 0.13 eV off on average, or 12% of the gap (28% at worst), where guessing mid-gap is 26% off. Any that it didn't find in the gap (2) count as at its edge. That missed our pass mark, since it lacked over a fifth of the levels. It gave no value for 1 more. The tests of the method as it's run here weren't blind: the calculation, and our rules for which values count, were refined after results on those cases had been seen, though nothing was fitted to them."}, "values": {"host_band_gap_eV": 1.15, "stable_charges": [1, 0], "transition_levels": [{"charges": "+1/0", "rests_on": "a hydrogen-like model with r²SCAN's band mass", "above_valence_band_eV": 1.15, "below_conduction_band_eV": 0.0, "kind": "shallow donor"}]}}, "DD-RSH-CAM": {"method": {"name": "DD-RSH-CAM supercell at one k-point, with the atoms relaxed from where r²SCAN+rVV10 left them after a search in PBEsol, and corrected for its size, with r²SCAN+rVV10's changes of energy in a larger supercell of 96 atoms at four k-points", "program": "Our DFT code, after the semilocal runs in VASP 6.6.1, with our own scripts for the search, the relaxations and the size correction", "known_error": "As it's run here, against 9 measured levels of interstitials (all in Si or Ge), this method was 0.23 eV off on average, or 20% of the gap (54% at worst), and mostly too high, where guessing mid-gap is 26% off. Any that it didn't find in the gap (2) count as at its edge. That missed our pass mark, since it lacked over a fifth of the levels. It gave no value for 1 more. The tests of the method as it's run here weren't blind: the calculation, and our rules for which values count, were refined after results on those cases had been seen, though nothing was fitted to them."}, "values": {"host_band_gap_eV": 1.18, "stable_charges": [1, 0], "transition_levels": [{"charges": "+1/0", "rests_on": "a hydrogen-like model with r²SCAN's band mass", "above_valence_band_eV": 1.18, "below_conduction_band_eV": 0.0, "kind": "shallow donor"}]}}}, "agreement": "The functionals r²SCAN+rVV10, HSE06 and DD-RSH-CAM agree that this defect can turn positive (a donor level), and that it is stable at a charge of +1 and 0. A level counts here however deep it is, and needn't dope the crystal. The one level that can be compared is (+1/0): r²SCAN+rVV10, HSE06 and DD-RSH-CAM make it shallow by the same hydrogen-like model, and differ by 1% of the gap. These results aren't independent: the hybrids start from r²SCAN+rVV10's structures and spins, or from each other's, and try no other charge, and r²SCAN+rVV10 takes HSE06's band edges.", "formation_energy_from_the_elements_in_mid_gap": {"about": "The guest comes from its element at 0 K, and any atom that it replaces returns to its own, so no compound limits their chemical potentials. The Fermi level is in the middle of HSE06's gap, and each method has its own lowest charge there. The elements have r²SCAN's structures and magnetic orders in each method, but for weak moments and moves worth under 0.05 eV, and any change that r²SCAN found in a larger supercell is added in each. Unless it's noted otherwise, the r²SCAN and rev-vdW-DF2 values are VASP's, shifted by our DFT code's difference from it on single points in r²SCAN. The HSE06 value comes from the same code and supercells as its levels, with no dispersion forces. The rev-vdW-DF2 value comes from single points in VASP on r²SCAN's structures and spins, at each charge within 0.5 eV of the lowest in r²SCAN. HSE06's and rev-vdW-DF2's formation energies haven't been checked against measurements.", "r²SCAN+rVV10": {"program": "VASP, shifted towards our DFT code", "charge": 1, "energy_eV": -1.0}, "HSE06": {"program": "our DFT code", "charge": 1, "energy_eV": -0.95, "by_charge_with_fermi_level_at_valence_band_top_eV": {"+1": -1.52}}, "rev-vdW-DF2": {"program": "VASP, shifted towards our DFT code", "charge": 1, "energy_eV": -0.89}, "agreement": {"on_the_sign": "they agree", "spread_eV": 0.11, "spread_as_percent_of_the_mean_size": 12}}, "explaining_quantities": {"about": "These are for the first supercell, and the charges that came out stable, except those whose energy is only an estimate. Each functional relaxes from the last one's structure, and stops once it's predicted to gain under 8 meV more (16 in r²SCAN, after its first step), so distances may be a few hundredths of an Å off its own minimum, or still the last one's. One k-point can split bonds that should be equal, by as much as 6% for a soft centre in a narrow gap, and so a splitting of that size doesn't show a real distortion. A guest's move off its site may be false too. Orbitals are Kohn–Sham ones at the supercell's one k-point, which misses the band edges, and count from that functional's own valence-band top with no correction for the cell's charge, so they aren't transition levels. The nearest atoms needn't all be bonded.", "host_band_edges_on_r²SCAN+rVV10's_structure_with_the_mean_potentials_aligned": {"r²SCAN+rVV10": {"valence_band_top_eV": 0.0, "conduction_band_bottom_eV": 0.81}, "HSE06": {"valence_band_top_eV": -0.21, "conduction_band_bottom_eV": 0.93}}, "host_static_permittivity_in_r²SCAN_principal_values": [13.2, 13.2, 13.2], "r²SCAN+rVV10": {"moments_and_shares": "within VASP's atomic spheres", "by_charge": {"+1": {"no_atom_moved_in_this_functional": true, "nearest_atoms_Å": {"P": [2.54, 2.55, 2.56], "As": [2.57], "In": [3.02, 3.04, 3.05, 3.05, 3.05, 3.06]}, "largest_move_of_a_host_atom_Å": 0.09, "the_cell's_moment_μB": 0, "highest_filled_orbital": {"eV": -0.64, "percent_on_the_guest": 0}, "lowest_empty_orbital": {"eV": 2.07, "percent_on_the_guest": 2}}}}, "HSE06": {"moments_and_shares": "Hirshfeld's and Voronoi's, in our DFT code", "by_charge": {"+1": {"no_atom_moved_in_this_functional": true, "nearest_atoms_Å": {"P": [2.54, 2.55, 2.56], "As": [2.57], "In": [3.02, 3.04, 3.05, 3.05, 3.05, 3.06]}, "largest_move_of_a_host_atom_Å": 0.09, "the_cell's_moment_μB": 0, "highest_filled_orbital": {"eV": -0.68, "percent_on_the_guest": 0}, "lowest_empty_orbital": {"eV": 2.48, "percent_on_the_guest": 4}}}}, "DD-RSH-CAM": {"moments_and_shares": "Hirshfeld's and Voronoi's, in our DFT code", "by_charge": {"+1": {"no_atom_moved_in_this_functional": true, "nearest_atoms_Å": {"P": [2.54, 2.55, 2.56], "As": [2.57], "In": [3.02, 3.04, 3.05, 3.05, 3.05, 3.06]}, "largest_move_of_a_host_atom_Å": 0.09, "the_cell's_moment_μB": 0, "highest_filled_orbital": {"eV": -0.67, "percent_on_the_guest": 0}, "lowest_empty_orbital": {"eV": 2.51, "percent_on_the_guest": 3}}}}}, "structure": {"host": {"relaxed_in": "r²SCAN+rVV10", "relaxed_by": "our DFT code", "cell": {"a": 5.934}, "sites": [["In", "4e", 0.2539, 0.2539, 0.2539], ["As", "1a", 0, 0, 0], ["P", "3c", 0, 0.5, 0.5]], "starting_structure": "an ordered model of a disordered alloy, made by putting other elements into a structure from the Materials Project or the Crystallography Open Database and relaxing it with the learned potential PET-OMat"}, "defect_in_r²SCAN+rVV10": {"supercell_vectors_Å": [[-5.934, -5.934, 5.934], [-5.934, 5.934, 5.934], [-5.934, 0.0, -11.868]], "the_16_nearest_atoms_from_the_guest_by_charge_Å": {"+1": [["P", 1.45, 1.48, 1.47], ["P", -1.49, -1.46, 1.46], ["P", -1.49, 1.48, -1.47], ["As", 1.48, -1.47, -1.5], ["In", -0.05, 0.04, 3.02], ["In", -0.03, 3.04, 0.01], ["In", -3.05, 0.04, 0.02], ["In", -0.03, -3.05, 0.01], ["In", 3.05, 0.03, 0.02], ["In", -0.03, 0.04, -3.06], ["P", 1.48, -4.45, 1.49], ["As", 1.48, -1.48, 4.46], ["P", 4.45, -1.48, 1.49], ["P", -1.51, -4.45, -1.5], ["P", 4.46, 1.51, -1.5], ["P", -1.51, -1.48, -4.47]]}}}, "notes": {"on all the methods": ["Charges from +3 to −1 were calculated, in a supercell of 48 atoms whose images lie 10.3 Å apart. There, at one mean-value k-point, away from Γ, VASP relaxed 44 defect structures with PBEsol, and then, with r²SCAN+rVV10, the best at each charge that the defect held. A relaxation stops, often at its first step in the second functional, once it is predicted to gain under 4 meV more in the first or 8 meV in the second (16 after its first step), and that gain is counted. One that runs out of steps may have up to 50 meV left. The size correction (after Kumagai and Oba) uses a static permittivity of 13.2. Of the structures in PBEsol, 24 began from random places, at a charge of +1. An earlier best structure at each such charge was also relaxed further in PBEsol, towards a tolerance of 0.2 meV. Where PBEsol left other forms near the best there, the lowest few were relaxed in r²SCAN+rVV10 too. That stage found no clearly lower state that is counted.", "At a charge of +1, it has 3 P at 2.55 Å, 1 As at 2.57 Å and 6 In at 3.02 to 3.06 Å.", "Only its likeliest places and some random ones were calculated, so a lower one may have been missed.", "A guest that takes a host atom's site, and leaves that atom between the others, can count as this defect too, but the search often misses such forms. The values aren't compared with those of the two as separate defects, which may cost less.", "Only the nearest neighbours are listed, so longer bonds may be left out.", "Every value leaves out spin–orbit coupling, which in r²SCAN+rVV10 narrows the host's gap by 0.05 eV (6%).", "The host was relaxed with its symmetry kept. On a coarser k-mesh that both codes took, VASP's gap with the supercell's PAW files differs from our DFT code's in HSE06 by −0.004 eV (−0.3%), and in DD-RSH-CAM by −0.033 eV (−2.8%).", "DD-RSH-CAM's share of exact exchange comes from the electronic permittivity in r²SCAN, and wasn't made self-consistent. Fitted to the screening in the random-phase approximation on r²SCAN's bands, its inverse range is 1.20 Å⁻¹.", "The search can still miss a lower structure. In 91 settled defects of a random sample, twelve further random starting structures at each charge that they held lowered the least energy at some Fermi level by over 0.1 eV in 11, in r²SCAN's first supercell. The median of those falls was 0.4 eV (17% of the gap), and the largest 1.9 eV. Counting unstable charges too, 27 of 424 states fell by over 0.1 eV. This record's search had one more round than was tested there, and how often that still misses a structure wasn't measured.", "To scale any error here, 0.1 eV is 8.7% of this crystal's gap in HSE06. The tests and other runs of ours that the methods' notes cite mostly used earlier builds of the programs."], "on r²SCAN+rVV10": ["Aligned by the mean electrostatic potential, HSE06's valence-band top lies 0.21 eV below r²SCAN+rVV10's, and its conduction-band bottom 0.12 eV above r²SCAN+rVV10's, whose gap is 0.81 eV with the supercell's settings. Unless it is said below, a deep level stays put while those edges move, so its depth changes by that edge's shift.", "With r²SCAN+rVV10, VASP also relaxed the states that are stable or nearly so in a larger supercell, of 96 atoms whose images lie 14.5 Å apart, and corrected them likewise. That changed their energies by −0.01 eV at +1. In that cell they and the perfect crystal were last relaxed with four k-points in place of one, which by itself changed their energies by up to 0.01 eV. The results include those changes, while the structures are the first cell's. Any other charge takes the change of the nearest one that was repeated. Counting from the valence-band top, the first cell alone gave (+1/0) shallow, under 0.01 eV from the conduction-band bottom by a hydrogen-like model.", "The level (+1/0) is shallow: no deeper state of its electron was found by a search that began in PBEsol, and a hydrogen-like model with a calculated band mass of 0.083 free-electron masses binds it by under 0.01 eV.", "These energies put the crystal 4 meV per atom above its competing phases of other formulas, which is within the functional's error, so it is taken as level with them, which narrows the chemical potentials' range or fixes them. From its element at 0 K, whatever else that would form, it costs 0.93 eV less.", "With the Fermi level at the valence-band top, the formation energy is 3.63 eV at a charge of −1. By these runs that charge is never stable, and in a larger cell the defect may not keep it.", "With the Fermi level less than 0.64 eV above the valence-band top its energy is below zero, so it would form until it had pushed the Fermi level back.", "The chemical potentials rest on energies at 0 K in r²SCAN+rVV10, by our DFT code, of the elements, the host and any competing phases, each relaxed within its symmetry and searched for lower magnetic states in small cells. Those phases were picked from lists of known and predicted crystals by earlier calculations and learned potentials' estimates, so one may have been missed. Unmeasured cells that seem to be only the host with a little of the guest weren't counted.", "The potentials depend on a compound of which our lists have no measured structure. If it isn't really so stable, the defect would usually cost less."], "on HSE06": ["Our DFT code then relaxed the perfect cell and three of the defect's structures in HSE06, on the same lattice but without dispersion forces. The perfect cell's atoms hardly moved. The valence-band top and the gap of 1.15 eV are HSE06's by our DFT code for the crystal's own cell, whose atoms were relaxed likewise, but on a k-mesh and with its symmetry kept. That hardly changed the gap.", "At each structure's end our DFT code searched for a lower electronic state, with the net spin free. The atoms were held in that search, so it can miss a state that is lower only once they have moved. For the states that count it found none more than 0.03 eV lower.", "With r²SCAN+rVV10, VASP also relaxed the states that are stable or nearly so in a larger supercell, of 96 atoms whose images lie 14.5 Å apart, and corrected them likewise. That changed their energies by −0.01 eV at +1. In that cell they and the perfect crystal were last relaxed with four k-points in place of one, which by itself changed their energies by up to 0.01 eV. HSE06 wasn't run in that cell, and its energies at those charges are given the same changes. Any other charge takes the change of the nearest one that was repeated.", "As the Fermi level rises through the gap, the defect's charge goes from +1 to 0. (+1/0) is shallow: no deeper state of its electron was found, and a hydrogen-like model with a calculated band mass of 0.083 free-electron masses binds it by under 0.01 eV. No negative state was found to be stable in the gap.", "Counting from the valence-band top, the study from r²SCAN+rVV10's energies, in the same gap, has (+1/0) shallow, under 0.01 eV from the conduction-band bottom by a hydrogen-like model.", "The defect's own relaxation in HSE06 gained 0.00 eV at +1, 0.01 eV at 0 and 0.01 eV at −1.", "A shallow level's depth isn't the hybrid's own, since the model takes the mass and permittivity that the study in r²SCAN used."], "on DD-RSH-CAM": ["Our DFT code then relaxed the perfect cell and three of the defect's structures in DD-RSH-CAM, on the same lattice but without dispersion forces. The perfect cell's atoms hardly moved. The valence-band top and the gap of 1.18 eV are DD-RSH-CAM's by our DFT code for the crystal's own cell, whose atoms were relaxed likewise, but on a k-mesh and with its symmetry kept. That hardly changed the gap. DD-RSH-CAM's share of exact exchange falls from 100% at short range to 10% at long range, which is the inverse of the crystal's electronic permittivity, and is half way between at 0.4 Å.", "At each structure's end our DFT code searched for a lower electronic state, with the net spin free. The atoms were held in that search, so it can miss a state that is lower only once they have moved. For the states that count it found none more than 0.03 eV lower.", "With r²SCAN+rVV10, VASP also relaxed the states that are stable or nearly so in a larger supercell, of 96 atoms whose images lie 14.5 Å apart, and corrected them likewise. That changed their energies by −0.01 eV at +1. In that cell they and the perfect crystal were last relaxed with four k-points in place of one, which by itself changed their energies by up to 0.01 eV. DD-RSH-CAM wasn't run in that cell, and its energies at those charges are given the same changes. Any other charge takes the change of the nearest one that was repeated.", "As the Fermi level rises through the gap, the defect's charge goes from +1 to 0. (+1/0) is shallow: no deeper state of its electron was found, and a hydrogen-like model with a calculated band mass of 0.083 free-electron masses binds it by under 0.01 eV. No negative state was found to be stable in the gap.", "Counting from the valence-band top, the study from r²SCAN+rVV10's energies, in HSE06's gap of 1.1 eV, has (+1/0) shallow, under 0.01 eV from the conduction-band bottom by a hydrogen-like model.", "The defect's own relaxation in DD-RSH-CAM gained 0.00 eV at +1, 0.01 eV at 0 and 0.01 eV at −1.", "A shallow level's depth isn't the hybrid's own, since the model takes the mass and permittivity that the study in r²SCAN used."]}, "run_times": ["HSE06 single point, with a search for lower states, in our DFT code (48 atoms): 139 s on 8 vCPUs (AMD EPYC).", "HSE06 relaxation, with a search for lower states, in our DFT code, 4 runs (48 to 49 atoms): 65 to 214 s each on 8 vCPUs (AMD EPYC).", "HSE06 band edges of the host in our DFT code (8 atoms): 8 s on 16 vCPUs (AMD EPYC).", "HSE06 relaxation of the host's own cell in our DFT code (8 atoms): 31 s on 8 vCPUs (Intel Xeon).", "HSE06 band edges of the host in our DFT code (8 atoms): 15 s on 8 vCPUs (AMD EPYC).", "DD-RSH-CAM single point, with a search for lower states, in our DFT code (48 atoms): 132 s on 8 vCPUs (AMD EPYC).", "DD-RSH-CAM relaxation, with a search for lower states, in our DFT code, 4 runs (48 to 49 atoms): 64 to 430 s each on 8 vCPUs (AMD EPYC, Intel Xeon).", "DD-RSH-CAM band edges of the host in our DFT code (8 atoms): 11 s on 16 vCPUs (AMD EPYC).", "DD-RSH-CAM relaxation of the host's own cell in our DFT code (8 atoms): 18 s on 8 vCPUs (AMD EPYC).", "DD-RSH-CAM band edges of the host in our DFT code (8 atoms): 14 s on 8 vCPUs (AMD EPYC).", "HSE06 single point of a reference in our DFT code (1 atoms): 7 s on 8 vCPUs (AMD EPYC).", "r²SCAN+rVV10 single point, with a search for lower states, in our DFT code, 2 runs (48 to 49 atoms): 34 to 63 s each on 8 vCPUs (AMD EPYC, Intel Xeon).", "r²SCAN+rVV10 single point of a reference in our DFT code (1 atoms): 3 s on 8 vCPUs (AMD EPYC)."]}